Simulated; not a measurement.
{"formula": "EuAgSeF", "space_group": "P4/nmm", "property": "band gap", "method": {"name": "HSE06, without phonons or spin–orbit coupling", "program": "our DFT code", "known_error": "In our tests on three rock-salt chalcogenides of divalent europium, HSE06's gap was 1 to 1.5 eV narrower than the measured one, and we have no test on its other compounds."}, "notes": ["With divalent europium this gap depends on the code: VASP's is usually about 0.3 eV narrower than our DFT code's.", "HSE06 with spin–orbit coupling isn't set up here for magnets.", "The remaining notes are on the crystal's structure and ground state.", "r²SCAN can make the volume of a compound of divalent Eu 5% too small.", "r²SCAN can choose the wrong magnetic order in a metal."], "caution": "The crystal's structure or ground state is in some doubt; see the notes after the results.", "values": {"band_gap_eV": 1.15, "gap_type": "direct", "valence_top_at": "Γ", "conduction_bottom_at": "Γ", "least_direct_gap_eV": 1.15, "band_gap_with_spin_orbit_eV": null}, "measured": ["Measured: band gap 2.11 eV (powder, diffuse reflectance spectroscopy)."], "structure": {"origin_choice": 2, "cell": {"a": 4.114, "c": 9.318}, "sites": [["Ag", "2a", 0.75, 0.25, 0], ["Eu", "2c", 0.25, 0.25, 0.3475], ["Se", "2c", 0.25, 0.25, 0.7974], ["F", "2b", 0.75, 0.25, 0.5]], "relaxed_in": "r²SCAN", "starting_structure": "a measured one from the Crystallography Open Database"}, "ground_state": {"method": "r²SCAN", "program": "our DFT code", "energy_above_hull_meV_per_atom": 16, "band_gap_eV": 0.0, "magnetic_order": "ferromagnetic", "kind_of_order_is_decided_in_this_method": false}, "notes_on_the_results": {"notes": ["Both edges belong to the majority spin.", "The structure was relaxed as a metal's, since r²SCAN leaves it no gap.", "The remaining notes are on the crystal's structure and ground state.", "Going by its formulas, the lowest mixture of competing phases holds more trivalent Eu than the crystal does. r²SCAN binds that ion too weakly, and so puts the crystal too low against that mixture.", "The magnetic order is undecided, since the lowest states are too close to rank with confidence.", "r²SCAN puts europium's filled 4f states too high, which often closes a gap, and then makes its magnetic order unreliable. In that functional the crystal's electrons nearly fill whole bands, so the real one may well be a semiconductor."]}, "run_times": {"this_property": ["Our DFT code, HSE06 single point with band energies (8 atoms, 147 k-points, bands at 7 k-points, spin-polarised): 59 s on 16 vCPUs (AMD EPYC)."]}}